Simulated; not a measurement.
{"formula": "Fe3Co", "space_group": "P4/nmm", "property": "magnetic ground state among collinear orders", "method": {"name": "r²SCAN", "program": "dft", "known_error": "On metals of V to Ni other than oxides and halides in our tests, it told rightly whether a magnet has a net moment or is an antiferromagnet in 82 of 96, made strong magnets' net moments 14% too large on average, and gave moments to 13 of 22 that have no magnetic order. Its competing phases and elements may have used one too. Put on one zero, their energies agreed within 0.13 meV per atom in nine of ten, but about one magnetic run in fifty ended in another state."}, "notes": ["The moments are spins alone, and a site's is that within a sphere whose radius is about 0.4 of its atom's shortest bond.", "A label such as Fe1 counts that element's sites, in the structure's order.", "Moments that are too large can reverse the polarisation's sign, as they do in iron.", "In our tests r²SCAN made most magnetic metals' net moments too large, a few by over half. A weak moment can be several times too large, and even a large one may not be real."], "caution": "Some of these results are doubtful; see the notes after them.", "structure": {"origin_choice": 2, "cell": {"a": 2.831, "c": 11.488}, "sites": [["Fe", "2c", 0.25, 0.25, 0.0622], ["Fe", "2c", 0.25, 0.25, 0.5653], ["Fe", "2c", 0.25, 0.25, 0.81], ["Co", "2c", 0.25, 0.25, 0.3133]], "relaxed_in": "r²SCAN", "starting_structure": "a calculated one from the Alexandria database"}, "values": {"magnetic_order": "ferromagnetic", "kind_of_order_is_decided_in_this_method": true, "net_moment_μB_per_formula_unit": 9.92, "magnetisation_T": 2.51, "site_moments_μB": {"Fe1": 2.74, "Fe2": 2.92, "Fe3": 2.91, "Co": 1.92}, "spin_polarisation_at_fermi_level_percent": -30, "list_of_orders": [{"order": "parallel spins", "energy_meV_per_magnetic_atom": 0}, {"order": "spins opposed in none of the Co–Fe2 pairs at 2.44 Å, none of the Co–Fe3 pairs at 2.45 Å, all of the Fe1–Fe1 pairs at 2.46 Å, none of the Fe1–Fe3 pairs at 2.48 Å and none of the Fe2–Fe2 pairs at 2.50 Å", "energy_meV_per_magnetic_atom": 99}, {"order": "spins opposed in none of the Co–Fe2 pairs at 2.44 Å, none of the Co–Fe3 pairs at 2.45 Å, none of the Fe1–Fe1 pairs at 2.46 Å, none of the Fe1–Fe3 pairs at 2.48 Å and all of the Fe2–Fe2 pairs at 2.50 Å", "energy_meV_per_magnetic_atom": 115}, {"order": "spins opposed in all of the Co–Fe2 pairs at 2.44 Å, none of the Co–Fe3 pairs at 2.45 Å, none of the Fe1–Fe1 pairs at 2.46 Å, none of the Fe1–Fe3 pairs at 2.48 Å and none of the Fe2–Fe2 pairs at 2.50 Å (1.3 μB on Co)", "energy_meV_per_magnetic_atom": 215}]}, "measured": ["Measured on Fe3Co (phase not stated): saturation magnetisation 2.504 T (298 K).", "Measured on Fe0.75Co0.25 (alloy, Im-3m): saturation moment per atom 2.45 μB (magnetization).", "Measured on Fe3Co (phase not stated): saturation moment per atom 2.5 μB (approximate peak value of Fe-Co alloys near this composition)."], "ground_state": {"method": "r²SCAN", "program": "dft", "energy_above_hull_meV_per_atom": 0}, "notes_on_the_results": {"notes": ["By their coarse meshes of k-points, the list's energies can be several meV off.", "The polarisation is averaged over about 0.1 eV, and is negative since it favours the minority spin.", "This is the lowest state found from 38 collinear starts. The list's distances and energies, per Fe or Co atom, are from rougher runs with fewer k-points, on the structure relaxed from parallel spins. With the two compared states relaxed and with the full k-points, the best other state lies 97 meV per Fe or Co atom higher. The list leaves out further states, from +190 up."]}}